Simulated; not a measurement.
{"formula": "C22H17As", "space_group": "P2_1", "property": "spin–orbit splittings at the band edges", "method": {"name": "r²SCAN with spin–orbit coupling", "program": "dft", "known_error": "In our tests on 11 semiconductors with no atom heavier than tellurium, r²SCAN's split-off energies were typically 5% under the measured ones (in Carrier and Wei, arXiv:cond-mat/0403409), while its gaps are usually too narrow, and its spin splittings have had only one test against measurement (Sakano et al., arXiv:1205.3005)."}, "notes": ["The bands, and so the gap, were made self-consistent with spin–orbit coupling, with no atom moved.", "Coordinates of k are in the reciprocal axes of the conventional cell.", "The remaining notes are on the crystal's structure and ground state.", "In a crystal of molecules, the gap in r²SCAN+rVV10 was typically 35 to 45% narrower than by G₀W₀ in our tests."], "structure": {"cell": {"a": 12.034, "b": 5.79, "c": 12.296, "beta": 114.77}, "sites": [["C", "2a", 0.0236, 0, 0.3016], ["C", "2a", 0.0207, 0.1919, 0.3644], ["C", "2a", 0.0375, 0.2532, 0.8802], ["C", "2a", 0.0492, 0.4586, 0.8252], ["C", "2a", 0.0995, 0.1955, 0.49], ["C", "2a", 0.1061, 0.2156, 1.0018], ["C", "2a", 0.1336, 0.6244, 0.8967], ["C", "2a", 0.1717, 0.0074, 0.537], ["C", "2a", 0.1887, 0.3823, 0.071], ["C", "2a", 0.2023, 0.5864, 0.0177], ["C", "2a", 0.2506, 0.9677, 0.6624], ["C", "2a", 0.2593, 0.1295, 0.7511], ["C", "2a", 0.271, 0.7731, 0.3748], ["C", "2a", 0.2967, 0.9586, 0.3169], ["C", "2a", 0.3185, 0.7627, 0.6998], ["C", "2a", 0.3317, 0.0873, 0.8712], ["C", "2a", 0.3474, 0.5802, 0.4065], ["C", "2a", 0.3913, 0.7214, 0.82], ["C", "2a", 0.398, 0.9508, 0.2903], ["C", "2a", 0.3983, 0.8827, 0.9064], ["C", "2a", 0.4497, 0.5737, 0.3808], ["C", "2a", 0.4744, 0.7582, 0.3219], ["H", "2a", 0.0268, 0.6215, 0.1726], ["H", "2a", 0.0389, 0.8378, 0.6758], ["H", "2a", 0.0945, 0.0559, 0.042], ["H", "2a", 0.0985, 0.3442, 0.5434], ["H", "2a", 0.1456, 0.7845, 0.8574], ["H", "2a", 0.2075, 0.289, 0.7262], ["H", "2a", 0.2425, 0.3564, 0.166], ["H", "2a", 0.2371, 0.1084, 0.2929], ["H", "2a", 0.2666, 0.7166, 0.0714], ["H", "2a", 0.313, 0.6335, 0.6337], ["H", "2a", 0.3276, 0.4342, 0.4509], ["H", "2a", 0.3338, 0.2131, 0.9375], ["H", "2a", 0.4173, 0.0956, 0.2448], ["H", "2a", 0.441, 0.56, 0.8465], ["H", "2a", 0.4527, 0.8455, 1.0002], ["H", "2a", 0.4467, 0.2508, 0.6993], ["H", "2a", 0.5096, 0.4243, 0.4068], ["As", "2a", 0.1287, 0.7712, 0.4127]], "relaxed_in": "r²SCAN+rVV10", "starting_structure": "a measured one from the Crystallography Open Database"}, "values": {"r²SCAN_gap_without_the_coupling_eV": 2.02, "r²SCAN_gap_with_the_coupling_eV": 2.02, "valence_top_at": "zone-boundary point k = (0, 0, 0.5)", "conduction_bottom_at": "near k = (0.33, 0.46, 0.33)", "valence_spin_splitting_meV": 0, "valence_spin_splitting_coefficient_α_eV_Å": "under 0.05", "conduction_spin_splitting_meV": 0}, "ground_state": {"method": "r²SCAN+rVV10", "program": "dft", "energy_above_hull_meV_per_atom": 193, "magnetic_order": "none"}, "notes_on_the_results": {"notes": ["Without the coupling, neither edge is a threefold level that lies clear of the other bands, so no split-off energy is given.", "Spins at the valence edge: the band's two branches lie within 1 meV of each other. Near the zone-boundary point k = (0, 0, 0.5) they have no splitting that is linear in k, or one with a coefficient under 0.05 eV Å.", "Spins at the conduction edge: the band's two branches lie within 1 meV of each other. The edge lies 0.166 Å⁻¹ from the zone-boundary point k = (0.5, 0.5, −0.5), where time reversal makes them meet, and 10 meV lower than the band there. That is more than the splitting, so the edge has been moved by something else, and no linear coefficient describes it.", "The remaining notes are on the crystal's structure and ground state.", "Its volume ends 7% smaller than in the measured structure from which it began. The calculation leaves out thermal and zero-point expansion."]}, "run_times": {"this_property": ["r²SCAN single point, 2 runs (80 atoms): 11 s (12 k-points) and 28 s (63 k-points) on 16 vCPUs (Intel Xeon).", "r²SCAN single point with band energies, 3 runs (80 atoms, 12 k-points): from 22 s (bands at 23 k-points) to 52 s (bands at 37 k-points) on 16 vCPUs (Intel Xeon), summing to 1.8 min.", "r²SCAN+SOC single point with band energies (80 atoms, 12 k-points, with a search for the band edges over many further k-points): 5.6 min on 16 vCPUs (Intel Xeon).", "Together these used 2.1 vCPU-hours."]}}